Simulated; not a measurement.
{"formula": "Pb2CrO5", "space_group": "C2/m", "property": "phonon spectrum", "method": {"name": "harmonic phonons by finite displacements in r²SCAN", "program": "The DFT code for the forces and phonopy 4.13 for the interpolation, with our own scripts for the force constants and sums", "known_error": "In our tests of r²SCAN on insulators without moments, the highest optical frequency at Γ, without any longitudinal shift, was typically 1.3% from the measured one (91 crystals) and the entropy at 298 K 1.2% (62), with nine in ten within about 6 and 4%, but one soft polar mode was 30% too low."}, "notes": ["The force constants are from frozen waves at 6 distinct wavevectors, on a superlattice that is at least 11 Å across.", "The LO–TO splitting is from Born charges and ε∞ found by perturbation theory with r²SCAN.", "The optical frequencies at Γ are without the shift of the longitudinal modes.", "The sums over the modes are given whether or not the crystal survives to each temperature, and leave out anharmonicity and thermal expansion.", "An instability between the calculated wavevectors could be missed, as could a weak one to a uniform strain.", "The Debye temperature is that of a Debye spectrum with the same mean frequency, and can lie far from the usual one, which rests on the sound waves.", "The dispersion's lines are in the reciprocal axes of the conventional cell, and run from Γ up to the wave that doubles the primitive cell. A point with * is interpolated, which is least sure for the lowest branches, and can make a real mode imaginary. At ζ = 0 the longitudinal modes have their shift for that direction.", "Wavevectors q are in the reciprocal axes of the conventional cell.", "The vibrations are calculated without spin–orbit coupling, which can shift them with such heavy atoms.", "The remaining notes are on the crystal's structure and ground state.", "The gap in r²SCAN is typically 20 to 30% too narrow, by our tests."], "values": {"has_imaginary_modes": false, "highest_frequency_cm-1": 956, "optical_frequencies_at_gamma_cm-1": [40, 42, 48, 51, 67, 69, 72, 77, 84, 87, 93, 95, 100, 100, 102, 106, 118, 119, 129, 130, 149, 296, 313, 325, 331, 337, 352, 356, 360, 366, 369, 384, 396, 397, 400, 418, 488, 867, 877, 881, 881, 882, 888, 903, 907], "highest_longitudinal_frequency_at_gamma_cm-1": 956, "frequencies_at_zone_boundary_cm-1": {"q = (0, 0, 1/2)": [13, 31, 42, 47, 51, 52, 59, 63, 67, 74, 79, 89, 91, 92, 101, 103, 105, 106, 109, 118, 126, 146, 149, 171, 297, 313, 334, 334, 338, 347, 355, 360, 367, 373, 388, 392, 394, 404, 464, 475, 871, 873, 884, 884, 887, 895, 906, 956], "q = (1/2, 1/2, 0)": [17, 35, 47, 50, 50, 60, 61, 61, 74, 75, 84, 86, 93, 99, 100, 108, 113, 114, 116, 117, 128, 131, 134, 148, 318, 325, 332, 342, 347, 357, 358, 362, 380, 385, 386, 392, 407, 408, 435, 444, 866, 866, 881, 884, 897, 898, 913, 930], "q = (1, 0, 1/2)": [18, 36, 43, 45, 56, 58, 62, 64, 74, 79, 80, 81, 93, 93, 96, 105, 106, 107, 131, 136, 143, 149, 164, 165, 293, 313, 330, 338, 340, 349, 352, 362, 370, 381, 382, 394, 394, 409, 422, 475, 867, 882, 888, 889, 892, 900, 913, 951], "q = (1, 0, 0)": [18, 28, 36, 43, 54, 56, 64, 66, 68, 76, 77, 79, 81, 89, 91, 102, 104, 115, 118, 123, 124, 141, 152, 161, 293, 304, 331, 347, 349, 350, 357, 361, 370, 371, 382, 388, 395, 395, 448, 488, 862, 868, 882, 889, 890, 898, 920, 950], "q = (1/2, 1/2, 1/2)": [35, 42, 51, 55, 58, 59, 59, 62, 71, 76, 81, 90, 95, 101, 106, 116, 117, 122, 127, 130, 131, 139, 154, 162, 317, 323, 334, 340, 345, 349, 363, 363, 380, 383, 385, 391, 399, 414, 424, 426, 873, 874, 885, 886, 899, 899, 916, 926]}, "dispersion_cm-1": {"(ζ, 0, 0)": {"ζ = 0": [0, 0, 0, 40, 42, 48, 51, 67, 70, 72, 77, 84, 87, 94, 95, 100, 102, 106, 118, 119, 129, 129, 149, 151, 296, 313, 331, 334, 337, 352, 356, 360, 369, 371, 388, 396, 397, 404, 446, 489, 867, 878, 881, 881, 888, 903, 906, 949], "ζ = 1/2*": [14, 18, 35, 43, 44, 50, 55, 67, 73, 74, 75, 81, 84, 88, 94, 104, 108, 109, 116, 126, 127, 128, 151, 156, 292, 311, 331, 341, 341, 351, 354, 361, 369, 373, 388, 391, 392, 402, 447, 489, 866, 870, 882, 888, 888, 899, 913, 950], "ζ = 1": [18, 28, 36, 43, 54, 56, 64, 66, 68, 76, 77, 79, 81, 89, 91, 102, 104, 115, 118, 123, 124, 141, 152, 161, 293, 304, 331, 347, 349, 350, 357, 361, 370, 371, 382, 388, 395, 395, 448, 488, 862, 868, 882, 889, 890, 898, 920, 950]}, "(0, ζ, 0)": {"ζ = 0": [0, 0, 0, 40, 42, 51, 67, 69, 72, 77, 84, 87, 93, 95, 99, 100, 102, 102, 106, 118, 119, 130, 132, 149, 296, 325, 331, 335, 352, 356, 358, 366, 369, 384, 392, 396, 397, 400, 418, 489, 867, 877, 881, 882, 888, 903, 907, 925], "ζ = 1/2*": [14, 34, 46, 49, 51, 61, 62, 68, 68, 75, 78, 85, 88, 101, 103, 108, 113, 113, 114, 119, 131, 133, 134, 147, 316, 323, 337, 341, 348, 353, 360, 365, 376, 385, 387, 394, 404, 409, 433, 447, 866, 866, 880, 886, 896, 899, 911, 930], "ζ = 1": [18, 28, 36, 43, 54, 56, 64, 66, 68, 76, 77, 79, 81, 89, 91, 102, 104, 115, 118, 123, 124, 141, 152, 161, 293, 304, 331, 347, 349, 350, 357, 361, 370, 371, 382, 388, 395, 395, 448, 488, 862, 868, 882, 889, 890, 898, 920, 950]}, "(0, 0, ζ)": {"ζ = 0": [0, 0, 0, 40, 42, 48, 51, 67, 69, 72, 77, 84, 87, 95, 100, 100, 102, 106, 118, 119, 121, 129, 149, 151, 296, 313, 325, 331, 337, 352, 356, 360, 369, 384, 386, 396, 397, 402, 460, 489, 867, 879, 881, 881, 888, 895, 903, 956], "ζ = 1/4*": [9, 17, 36, 43, 46, 49, 55, 63, 69, 72, 74, 88, 93, 97, 99, 103, 103, 108, 112, 117, 129, 132, 149, 162, 296, 314, 331, 332, 335, 351, 353, 360, 368, 380, 385, 392, 396, 406, 461, 482, 869, 875, 882, 882, 888, 895, 904, 956], "ζ = 1/2": [13, 31, 42, 47, 51, 52, 59, 63, 67, 74, 79, 89, 91, 92, 101, 103, 105, 106, 109, 118, 126, 146, 149, 171, 297, 313, 334, 334, 338, 347, 355, 360, 367, 373, 388, 392, 394, 404, 464, 475, 871, 873, 884, 884, 887, 895, 906, 956]}}, "density_of_states": {"bin_width_cm-1": 50, "percent_of_modes": [8, 22, 17, 2, 0, 1, 10, 17, 5, 2, 0, 0, 0, 0, 0, 0, 0, 12, 5, 0]}, "mean_frequency_cm-1": 317, "mean_frequency_by_element_cm-1": {"Pb": 79, "Cr": 437, "O": 389}, "debye_temperature_of_the_mean_frequency_K": 609, "widest_gap_cm-1": 373, "branch_groups": [{"branches": 24, "range_cm-1": [0, 174], "kinetic_energy_percent": {"Pb": 49, "O": 40, "Cr": 11}}, {"branches": 16, "range_cm-1": [292, 489], "kinetic_energy_percent": {"O": 91}}, {"branches": 8, "range_cm-1": [862, 956], "kinetic_energy_percent": {"O": 74, "Cr": 26}}], "zero_point_energy_meV_per_atom": 59.0, "vibrational_free_energy_meV_per_atom": {"50 K": 58, "100 K": 53, "200 K": 36, "298 K": 9, "600 K": -108, "1000 K": -319}, "vibrational_entropy_J_per_K_mol_atoms": {"50 K": 5.2, "100 K": 11.9, "200 K": 22.0, "298 K": 29.3, "600 K": 44.4, "1000 K": 56.5}, "isochoric_heat_capacity_J_per_K_mol_atoms": {"50 K": 7.5, "100 K": 12.0, "200 K": 17.0, "298 K": 19.7, "600 K": 23.1, "1000 K": 24.2}, "isochoric_specific_heat_at_298_K_J_per_g_K": 0.289, "mean_on_site_force_constant_N_per_m": {"Pb": 109, "Cr": 964, "O": 216}, "rms_displacement_along_one_axis_at_298_K_Å": {"Pb": 0.129, "Cr": 0.117, "O": 0.161}, "rms_displacement_along_one_axis_at_0_K_Å": {"Pb": 0.038, "Cr": 0.045, "O": 0.073}, "rms_displacement_by_axis_at_298_K_Å": {"Pb": {"a": 0.116, "b": 0.143, "c": 0.123}, "Cr": {"a": 0.099, "b": 0.128, "c": 0.117}, "O": {"a": 0.145, "b": 0.174, "c": 0.161}}}, "structure": {"cell": {"a": 13.994, "b": 5.705, "c": 7.16, "beta": 114.59}, "sites": [["Pb", "4i", 0.0197, 0, 0.2656], ["Pb", "4i", 0.3576, 0, 0.8897], ["Cr", "4i", 0.3298, 0, 0.3394], ["O", "4g", 0, 0.2478, 0], ["O", "4i", 0.2044, 0, 0.2944], ["O", "4i", 0.403, 0, 0.5897], ["O", "8j", 0.1458, 0.2681, 0.7692]], "relaxed_in": "r²SCAN", "starting_structure": "a measured one from the Crystallography Open Database"}, "ground_state": {"method": "r²SCAN", "program": "dft", "energy_above_hull_meV_per_atom": 0, "magnetic_order": "none"}, "notes_on_the_results": {"notes": ["The zone's boundary is listed only where a wave doubles the cell. The softest mode there has 94% of its kinetic energy on Pb, and moves the atoms mostly along b. Pb moves furthest."]}, "run_times": {"this_property": ["r²SCAN single point (16 atoms, 120 k-points): 33 s on 4 vCPUs (AMD EPYC).", "r²SCAN single point, 124 runs: from 13 s (16 atoms, 120 k-points) to 54 s (32 atoms, 60 k-points) on 16 vCPUs (AMD EPYC), summing to 64 min.", "r²SCAN DFPT permittivity and Born charges with their ground state (16 atoms, 60 k-points, further k-points of its own for the field's response): 47 s on 4 vCPUs (Intel Xeon 6975P-C).", "phonopy, phonon spectrum and thermal properties from given force constants (16 atoms): 7 s on 4 vCPUs (AMD EPYC).", "phonopy, phonon density of states from given force constants (16 atoms): 4 s on 4 vCPUs (AMD EPYC).", "phonopy, phonon dispersion from given force constants (16 atoms): 2 s on 4 vCPUs (AMD EPYC).", "Together these used 17 vCPU-hours."]}}